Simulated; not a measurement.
{"formula": "RbGdSe2", "space_group": "R-3m", "property": "dielectric response", "method": {"name": "r²SCAN+rVV10 finite displacements for the vibrations and the Born charges, by forces and Berry phases, and PBEsol perturbation theory for the electronic permittivity, at 0 K, in its magnetic order and averaged over that order's domains", "program": "dft", "known_error": "In our tests on magnetic insulators, nearly all with a U, PBEsol's electronic permittivity on its own structures was typically 17% above the measured one (17 crystals, whose mean errors ran from 5 to 40%), and in CrN, where it stood in as it does here, both permittivities were about 35% above those of one measured film."}, "notes": ["The indices and the reflectance, at normal incidence, hold well below the gap and above the vibrations, and the polarisability is by Clausius and Mossotti's relation. A single permittivity is a mean over directions, and the single index and the reflectance follow from the mean electronic permittivity. The principal indices are listed lowest first, and the birefringence is their spread.", "Tensors have x along a and y in the plane of a and b, and a Born tensor is that of the atom at its site's listed position, with a row for each direction of the field.", "The listed frequencies are harmonic, at Γ and transverse, with each degenerate set given once. Stability away from Γ wasn't calculated.", "The remaining notes are on the crystal's structure and ground state.", "The gap in r²SCAN+rVV10 is typically 20 to 30% too narrow, by our tests.", "r²SCAN+rVV10 can choose the wrong magnetic order, or give one to a crystal that really has none."], "caution": "Some of these results are doubtful; see the notes after them.", "values": {"static_permittivity": 12.1, "electronic_permittivity": 5.81, "ionic_permittivity": 6.3, "refractive_index": 2.41, "principal_refractive_indices": [2.154, 2.529, 2.529], "birefringence": 0.375, "reflectance_below_the_gap": 0.171, "electronic_polarisability_Å3_per_formula_unit": 18.1, "static_permittivity_tensor": [[14.3, 0, 0], [0, 14.3, 0], [0, 0, 7.67]], "electronic_permittivity_tensor": [[6.4, 0, 0], [0, 6.4, 0], [0, 0, 4.64]], "born_charges_e": [{"site": "Rb", "mean": 1.27, "tensor": [[1.0, 0, 0], [0, 1.0, 0], [0, 0, 1.81]]}, {"site": "Gd", "mean": 3.49, "tensor": [[4.34, 0, 0], [0, 4.34, 0], [0, 0, 1.79]]}, {"site": "Se", "mean": -2.38, "tensor": [[-2.67, 0, 0], [0, -2.67, 0], [0, 0, -1.8]]}], "infrared_active_frequencies_cm-1": [72, 112, 125, 174], "permittivity_that_each_adds": [0.0, 0.66, 5.29, 0.35], "other_optical_frequencies_cm-1": [127, 163], "highest_polar_longitudinal_frequency_cm-1": 197}, "structure": {"cell": {"a": 4.242, "c": 23.685}, "sites": [["Rb", "3a", 0, 0, 0], ["Gd", "3b", 0, 0, 0.5], ["Se", "6c", 0, 0, 0.233]], "relaxed_in": "r²SCAN+rVV10", "starting_structure": "a measured one from the Crystallography Open Database"}, "ground_state": {"method": "r²SCAN+rVV10", "program": "dft", "energy_above_hull_meV_per_atom": 0, "magnetic_order": "antiferromagnetic"}, "notes_on_the_results": {"notes": ["Those differ slightly, which adds to the error of any difference between the runs, and can by itself fail a check.", "Perturbation theory here doesn't take r²SCAN with spin, so the electronic permittivity is PBEsol's, on the same structure. HSE06 gave no electronic permittivity. The response to a field didn't converge with the k-points of our usual mesh, and no finer one was run. So PBEsol stood in for HSE06. In our tests PBEsol+U's value was 8 to 34% above HSE06's in seven magnets, and 81% in one with a narrow gap, so it doesn't compare well with another crystal's in HSE06.", "Of the 6.30 that the ions add to the mean permittivity, 5.29 comes from the vibration at 125 cm⁻¹ (kinetic energy 58% Se and 38% Gd) and 0.66 from that at 112 cm⁻¹ (78% Rb and 16% Se). The polar vibrations' mean frequency, weighted by what each adds and taken over inverse squares, is 125 cm⁻¹.", "The lowest optical vibration's kinetic energy is 75% Rb and 22% Gd, and the highest one's 54% Gd and 45% Se.", "The structure's symmetry forbids piezoelectricity.", "For comparison, the crystal was relaxed again and calculated wholly in PBEsol, without dispersion forces. Its volume there is 1.8% smaller. Its gap on the k-mesh is then 1.56 eV. That gives a mean electronic permittivity of 5.86 and a static one of 12.9, with the lowest vibration at 68 cm⁻¹. That relaxation, and any run in PBEsol with phonons or Berry phases, count in this record's times, but not in its values.", "A separate calculation in HSE06, on the structure that is given, and free to go on to a finer k-mesh, gave a mean electronic permittivity of 4.88."]}, "run_times": {"this_property": ["r²SCAN+rVV10 finite-difference Γ-point phonons with their ground state (8 atoms, 80 k-points, spin-polarised): 3.2 min on 16 vCPUs (Intel Xeon).", "r²SCAN+rVV10 single point with Berry-phase polarisation, 9 runs (8 atoms, 196 k-points, spin-polarised): 7 to 29 s each on 16 vCPUs, summing to 2.9 min.", "HSE06 single point (8 atoms, 25 k-points, spin-polarised): 41 s on 16 vCPUs (Intel Xeon).", "HSE06 DFPT permittivity and Born charges with their ground state (8 atoms, 25 k-points, spin-polarised): 9.4 min on 32 vCPUs (Intel Xeon).", "PBEsol single point, 3 runs (8 atoms, spin-polarised): from 7 s (36 k-points) to 20 s (160 k-points) on 4 vCPUs, summing to 47 s.", "PBEsol single point with band energies, 2 runs (8 atoms, 160 k-points, bands at 88 k-points, spin-polarised): 14 to 16 s each on 16 vCPUs.", "PBEsol single point with band energies, 2 runs (8 atoms, 160 k-points, bands at 21 k-points, spin-polarised): 19 to 21 s each on 4 vCPUs.", "PBEsol DFPT permittivity and Born charges with their ground state (8 atoms, 25 k-points, spin-polarised): 22 s on 16 vCPUs (AMD EPYC).", "PBEsol DFPT permittivity and Born charges with their ground state (8 atoms, 80 k-points, further k-points of its own for the field's response, spin-polarised): 41 s on 16 vCPUs (Intel Xeon).", "PBEsol relaxation (8 atoms, 36 k-points, spin-polarised, 5 steps): 12 s on 4 vCPUs (AMD EPYC).", "PBEsol DFPT Γ-point phonons, permittivity and Born charges with their ground state (8 atoms, 80 k-points, further k-points of its own for the field's response, spin-polarised): 60 s on 16 vCPUs (Intel Xeon).", "Together these used 7.6 vCPU-hours."]}}